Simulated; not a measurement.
{"formula": "Rb2NaNbSe4", "space_group": "Fddd", "property": "band gap", "method": {"name": "HSE06, without phonons or spin–orbit coupling, but for the values that name the coupling", "program": "dft", "known_error": "In our tests on 150 semiconductors to which it gave 1 to 4 eV, HSE06 missed the measured gap by 0.3 eV on average, and was up to about 1 eV too narrow in ionic ones."}, "notes": ["Coordinates of k are in the reciprocal axes of the conventional cell."], "structure": {"origin_choice": 2, "cell": {"a": 6.771, "b": 13.801, "c": 23.461}, "sites": [["Rb", "16g", 0.125, 0.125, 0.4426], ["Na", "8a", 0.125, 0.125, 0.125], ["Nb", "8b", 0.125, 0.125, 0.625], ["Se", "32h", 0.076, 0.2719, 0.9342]], "relaxed_in": "r²SCAN+rVV10", "starting_structure": "a calculated one, made by putting other elements into a structure from the Materials Project or the Crystallography Open Database and relaxing it with the learned potential PET-OMat"}, "values": {"band_gap_eV": 2.76, "gap_type": "direct", "valence_top_at": "Γ", "conduction_bottom_at": "Γ", "least_direct_gap_eV": 2.76, "band_gap_with_spin_orbit_eV": 2.75}, "ground_state": {"method": "r²SCAN+rVV10", "program": "dft", "energy_above_hull_meV_per_atom": 39, "band_gap_eV": 2.19, "magnetic_order": "none"}, "notes_on_the_results": {"notes": ["The valence bands are as high at the zone-boundary point k = (0, 0, 1), to within 0.01 eV.", "The gap with spin–orbit coupling is HSE06's, less the 0.01 eV that the coupling takes from the gap in r²SCAN on this structure."]}, "run_times": {"this_property": ["HSE06 single point (16 atoms, 24 k-points): 34 s on 32 vCPUs (Intel Xeon).", "r²SCAN single point, 2 runs (16 atoms): 17 s (20 k-points) and 40 s (81 k-points) on 4 vCPUs (Intel Xeon).", "r²SCAN single point with band energies (16 atoms, 20 k-points, bands at 28 k-points): 6 s on 16 vCPUs (AMD EPYC).", "r²SCAN single point with band energies (16 atoms, 20 k-points, bands at 9 k-points): 21 s on 4 vCPUs (Intel Xeon).", "r²SCAN+SOC single point with band energies (16 atoms, 20 k-points, with a search for the band edges over many further k-points): 51 s on 16 vCPUs (Intel Xeon).", "Together these used 39 vCPU-minutes.", "Of these, the runs added for a study of the band edges with spin–orbit coupling (methods run: r²SCAN, r²SCAN+SOC) used 20 vCPU-minutes.", "A calculation may also rest on runs that weren't added for it."]}}